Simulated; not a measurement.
{"formula": "Mo2GaC", "space_group": "P6_3/mmc", "property": "a calculation that gave no result", "of": {"calculation": "a search for hops in a learned potential", "settings": {"ion": "Mo", "by": "interstitial"}}, "method": {"name": "a search for hops in a learned potential, for the crystal as relaxed in r²SCAN", "program": "UPET 0.3.1, and the DFT code"}, "structure": {"cell": {"a": 3.056, "c": 13.09}, "sites": [["Mo", "4f", "1/3", "2/3", 0.5889], ["Ga", "2c", "1/3", "2/3", 0.25], ["C", "2a", 0, 0, 0]], "relaxed_in": "r²SCAN", "starting_structure": "a calculated one from the Materials Project"}, "ground_state": {"method": "r²SCAN", "program": "dft", "energy_above_hull_meV_per_atom": 46, "magnetic_order": "none"}, "notes_on_the_results": {"notes": ["No barrier is given for interstitial Mo, since the search in the learned potential failed to reach the saddle of a hop that may decide the barrier, and a second search, in PET-OMat, gave no sound path either. So DFT had no sound path to calculate. The search ran in the learned potential PET-MAD, in a supercell of 72 atoms that repeats every 9.2 Å, with the crystal's lattice held. The interstitial and its saddles were then relaxed again in a cell of 288 atoms (16.0 Å), whose energies are given. The interstitial can rest in several forms. Form A is at (0.16, 0.32, 0.25), with 4 Ga at 2.47 to 2.65 Å, 6 C at 3.49 to 4.07 Å, 4 Mo at 2.64 to 2.70 Å and 4 more Mo at 3.32 to 3.39 Å (2 atoms of Ga have moved up to 1.8 Å). Form B, which is 1.55 eV higher, is at (0.00, 0.00, 0.21), with 1 C at 2.39 Å, 3 Ga at 2.41 Å and 3 Mo at 2.52 Å. Energies are counted from the interstitial's lowest form. The interstitial's lowest hops are one from form B to form B, of 1.06 Å along c, with its saddle at 1.55 eV in the smaller cell; one from form A to form A, in which 2 atoms move together, by 4.50 and 3.41 Å, at 4.85 eV in the smaller cell; one from form B to form B, in which 2 atoms move together, by 4.29 and 3.17 Å, at 5.39 eV in the smaller cell; one from form A to form B, in which 2 atoms move together, by 4.28 and 2.53 Å, at 5.92 eV in the smaller cell. A saddle that is given only for the smaller cell couldn't be followed into the larger. Of 40 candidate hops, 4 were followed to a saddle. The search dropped 11 of the 40 beforehand, for lying over about 5 eV halfway or for sliding to another resting place. As the potential relaxes them, without DFT, the hops that it followed to a saddle cross the crystal in the ab plane at 4.85 eV, which is at best an upper limit. That figure doesn't count as a value. Halfway along, and roughly relaxed by the potential in the smaller cell, one hop whose saddle wasn't reached lies at 0.06 eV. The search broke down there, so that is no result. Its band had its highest image at 11.48 eV when given up, which is no result either. The search was then repeated with PET-OMat as the potential. As the potential relaxes them, without DFT, the hops that it followed to a saddle cross the crystal in the ab plane at 1.00 eV, which is at best an upper limit. That figure doesn't count as a value. Halfway along, and roughly relaxed by the potential in the smaller cell, one hop whose saddle wasn't reached lies at 3.43 eV. The search broke down there, so that is no result. Its band had its highest image at 47.01 eV when given up, which is no result either. Every barrier, place, length and energy here, but the perfect crystal's, comes from structures that the learned potential relaxed and DFT didn't. Fixed settings of the search for hops, unless a run says otherwise: BFGS relaxes the defect's forms to 0.015 eV/Å or for 150 steps, whichever comes first. Each hop is first relaxed halfway along, in up to 5 of the roomiest ways past the atoms in between. Only hops that may bear on a barrier, and a few more, get a band, by one of those ways. Another way gets one only if its middle lies below that band's top, so a lower way can be missed. A band starts with 5 to 9 images between its ends, and has springs of 1 eV/Å² and the improved tangent. FIRE moves it to 0.3 eV/Å or for 25 steps, and then, with its top image climbing and looser limits for the others, to 0.04 eV/Å or for 80 steps. A band that passes a resting place is split there. A top image that hasn't settled is then moved on its own, by BFGS. A hop is given up if its ends relax to other places, if over 0.12 eV/Å is left on its top image, or if an atom jumps over 2.2 Å between images. In a larger cell BFGS relaxes each form and saddle to 0.01 eV/Å or for 110 steps, with a saddle kept from moving along its unstable mode, or along its band if none is found. It counts as lost there if its fastest atom's distance to one of its 4 nearest neighbours changes by over 0.3 Å. Any band still running 120 minutes into the search is stopped, and so is any relaxation at 180 minutes. Fixed settings of the denser bands in PET-MAD: up to 12 hops that still have no saddle, and may decide the easiest path or the barrier that was asked for, get such bands from two starts, and keep the lower. Those have 7 to 35 images between their ends, whatever number the run has set, and springs of 5 eV/Å². FIRE moves them whole for up to 250 steps, and only then do their top images climb, by BFGS. They are given up 220 minutes into the search, and in this potential the search's other two limits on time are 180 minutes longer than usual. Within one search, any second potential only recalculates the energies, with no atom moved, and its figures aren't given here."]}, "run_times": {"this_calculation": ["The learned potential PET-MAD, relaxations and nudged elastic bands for an interstitial's hops, then single points of the smaller cell in PET-OMat (73 atoms, at least 4 paths, minima and saddles relaxed again with 289 atoms): 5.2 h on 16 vCPUs (AMD EPYC).", "The learned potential PET-OMat, relaxations and nudged elastic bands for an interstitial's hops, then single points of the smaller cell in PET-MAD (73 atoms, at least 7 paths, minima and saddles relaxed again with 289 atoms): 4.5 h on 16 vCPUs (AMD EPYC).", "Together these used 156 vCPU-hours."]}}